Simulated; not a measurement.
{"formula": "PdSe2", "space_group": "P2_1/c", "property": "quasiparticle band gap", "method": {"name": "G₀W₀ from r²SCAN with the DFT code's correction for the incomplete basis, without phonons or spin–orbit coupling, but for the values that name the coupling", "program": "The DFT code, with the basis correction from", "known_error": "In our tests on 13 compounds of Ru, Pd, Os, Ir or Pt, G₀W₀ from r²SCAN with the basis correction and the self-energy's diagonal alone missed 8 measured band gaps by 0.1 eV on average (by 13% in the median) and by 0.3 at worst, and was too wide in 5 and too narrow in 3. It lay from 0.12 eV below to 0.54 eV above the 5 measured optical gaps, which excitons can lower, and differed from them by 10% in the median. Spin–orbit coupling was included in those tests."}, "notes": ["For the gap with spin–orbit coupling, each band edge is moved as the coupling moves it in r²SCAN.", "Coordinates of k are in the reciprocal axes of the conventional cell."], "values": {"band_gap_eV": 0.86, "gap_type": "indirect", "valence_top_at": "Γ", "conduction_bottom_at": "near k = (0.23, 0.34, −0.58)", "least_direct_gap_eV": 1.12, "least_direct_gap_at": "near k = (0, 0.33, 0)", "numerical_error_eV": 0.25, "quasiparticle_weight_at_valence_top": 0.73, "quasiparticle_weight_at_conduction_bottom": 0.74, "gap_between_the_same_states_in_r²SCAN_eV": 0.45, "gap_between_the_same_states_with_bare_exchange_eV": 5.8, "band_gap_with_spin_orbit_eV": 0.86, "least_direct_gap_with_spin_orbit_eV": 1.12}, "measured": ["Measured on PdSe2 (Pbca): band gap 0.4 eV (thermal gap).", "Measured on PdSe2 (layered pentagonal, Pbca): band gap 0.49 eV (300 K, photoconductor spectral response)."], "structure": {"cell": {"a": 4.176, "b": 5.723, "c": 5.88, "beta": 110.62}, "sites": [["Pd", "2a", 0, 0, 0], ["Se", "4e", 0.191, 0.1098, 0.6658]], "relaxed_in": "r²SCAN+rVV10", "starting_structure": "a calculated one from the Alexandria database"}, "ground_state": {"method": "r²SCAN+rVV10", "program": "dft", "energy_above_hull_meV_per_atom": 10, "band_gap_eV": 0.43, "magnetic_order": "none"}, "notes_on_the_results": {"notes": ["G₀W₀ starts from r²SCAN without rVV10, whose gap on this structure is 0.45 eV.", "On 108 k-points, with the screening and the empty bands cut off at 100 eV, G₀W₀'s gap is an unconverged 0.88 eV between the final edge states. Extrapolating the mesh, from 60 and 108 points, changes that by +0.01 eV. The DFT code's own correction for the incomplete basis, taken from two further runs on that finer mesh, one without it and one with it and with the program's own choice of bands and screening cutoff, changes it by −0.02 eV. An edge lies between the mesh's points, where the correction is interpolated. The numerical error is about ±0.25 eV, mostly from the basis. The basis's share of that error isn't measured for this crystal, but is taken as 40% of the correction, and at least 0.25 eV.", "The compact d levels of Pd converge very slowly with the basis in GW, so where they form a band edge, the gap rests on the DFT code's correction for that basis, and may be off by a few tenths of an eV. Its accuracy isn't established for Pd, where the error may be larger.", "Spin–orbit coupling changes r²SCAN's gap by under 0.02 eV.", "As is usual, this G₀W₀ takes only the self-energy's diagonal, and linearises the quasiparticle equation. The weights Z are from the runs without the basis correction.", "The DFT code gives the quasiparticle levels and their correction for the basis, and our own scripts extrapolate them in k-points and interpolate them onto a denser mesh of k-points.", "The remaining notes are on the crystal's structure and ground state.", "The crystal lies 10 meV per atom above another structure of this formula, one built by analogy with a form of PtSe₂, in space group P-3m1."]}, "run_times": {"this_property": ["G₀W₀@r²SCAN quasiparticle energies with their ground state, 2 runs (6 atoms, 349 bands, 100 eV screening cutoff): 14 s (60 k-points) and 25 s (108 k-points) on 16 vCPUs (AMD EPYC).", "r²SCAN+rVV10 single point with band energies, 2 runs (6 atoms, 162 k-points): 10 s (bands at 3 k-points) and 12 s (bands at 55 k-points) on 4 vCPUs (AMD EPYC).", "G₀W₀@r²SCAN quasiparticle energies without the basis correction, with their ground state (6 atoms, 108 k-points, 349 bands, 100 eV screening cutoff): 5.9 min on 4 vCPUs (Intel Xeon).", "G₀W₀@r²SCAN quasiparticle energies with the basis correction, with their ground state (6 atoms, 108 k-points, 240 bands, 100 eV screening cutoff): 5.6 min on 4 vCPUs (Intel Xeon).", "r²SCAN single point, 2 runs (6 atoms): 7 s (72 k-points) and 16 s (320 k-points) on 4 vCPUs (AMD EPYC).", "r²SCAN single point with band energies (6 atoms, 162 k-points, bands at 277 k-points): 10 s on 16 vCPUs (AMD EPYC).", "r²SCAN single point with band energies, 2 runs (6 atoms, 162 k-points): 10 s (bands at 15 k-points) and 12 s (bands at 44 k-points) on 4 vCPUs (AMD EPYC).", "r²SCAN+SOC single point with band energies (6 atoms, 120 k-points, with a search for the band edges over many further k-points): 9 s on 16 vCPUs (AMD EPYC).", "r²SCAN single point with band energies (6 atoms, 162 k-points, bands at 3 k-points): 9 s on 4 vCPUs (AMD EPYC).", "Together these used 67 vCPU-minutes."]}}